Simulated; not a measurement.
{"formula": "SrCa2PdN", "space_group": "P4/mmm", "property": "Bader charges", "method": {"name": "r²SCAN, with Bader's analysis of the density", "program": "our DFT code", "known_error": "In our tests on over 100 crystals, our DFT code's and VASP's mean charges of an element differed by 0.01 e in the median, and by about 0.3 e at most, in perchlorates, where our DFT code's match a calculation with all the electrons."}, "notes": ["A Bader charge is not an oxidation state: in a salt it's usually smaller, and in an alloy it also counts how the atoms share the space.", "Our own script averages the atoms' charges, and gives any maximum of the density on a bond between two like atoms of a non-metal or metalloid to those atoms.", "Electrons between the atoms, as in an electride, count as an atom's unless the density has a maximum there."], "structure": {"cell": {"a": 4.757, "c": 5.2}, "sites": [["Sr", "1a", 0, 0, 0], ["Ca", "2e", 0, 0.5, 0.5], ["Pd", "1c", 0.5, 0.5, 0], ["N", "1b", 0, 0, 0.5]], "relaxed_in": "r²SCAN", "starting_structure": "a calculated one from the Alexandria database"}, "values": {"mean_charges_e": {"Sr": 1.31, "Ca": 1.34, "Pd": -1.94, "N": -2.05}, "mean_basin_volumes_Å3": {"Sr": 20.0, "Ca": 15.4, "Pd": 46.9, "N": 20.0}}, "ground_state": {"method": "r²SCAN", "program": "our DFT code", "energy_above_hull_meV_per_atom": 108, "magnetic_order": "none"}, "run_times": {"this_property": ["Our DFT code, r²SCAN single point with Bader charges (5 atoms, 720 k-points): 18 s on 4 vCPUs (Intel Xeon)."]}}